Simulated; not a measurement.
{"formula": "Ca3MgO4", "space_group": "Cmmm", "property": "Bader charges", "method": {"name": "r²SCAN, with Bader's analysis of the density", "program": "our DFT code", "known_error": "In our tests on over 100 crystals, our DFT code's and VASP's mean charges of an element differed by 0.01 e in the median, and by about 0.3 e at most, in perchlorates, where our DFT code's match a calculation with all the electrons."}, "notes": ["A Bader charge is not an oxidation state: in a salt it's usually smaller, and in an alloy it also counts how the atoms share the space.", "Our own script averages the atoms' charges, and gives any maximum of the density on a bond between two like atoms of a non-metal or metalloid to those atoms.", "The remaining notes are on the crystal's structure and ground state.", "The gap in r²SCAN is typically 20 to 30% too narrow, by our tests."], "values": {"mean_charges_e": {"Ca": 1.51, "Mg": 1.75, "O": -1.57}, "mean_basin_volumes_Å3": {"Ca": 11.2, "Mg": 5.3, "O": 15.7}}, "structure": {"cell": {"a": 6.602, "b": 9.329, "c": 3.302}, "sites": [["Ca", "2a", 0, 0, 0], ["Ca", "4f", 0.25, 0.25, 0.5], ["Mg", "2b", 0.5, 0, 0], ["O", "4h", 0.2641, 0, 0.5], ["O", "4i", 0, 0.2577, 0]], "relaxed_in": "r²SCAN", "starting_structure": "a calculated one from the Alexandria database"}, "ground_state": {"method": "r²SCAN", "program": "our DFT code", "energy_above_hull_meV_per_atom": 85, "magnetic_order": "none"}, "run_times": {"this_property": ["Our DFT code, r²SCAN single point with Bader charges (8 atoms, 384 k-points): 9 s on 4 vCPUs (AMD EPYC)."]}}